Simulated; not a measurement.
{"formula": "CdZnTe2", "space_group": "R3m", "property": "point defect", "of": {"defect": "Cd vacancy"}, "method": {"name": "HSE06 supercell at one k-point, with the atoms held where r²SCAN+rVV10 left them after a search in PBEsol, and corrected for its size", "program": "VASP 6.6.1, with our DFT code for the band gap and the permittivities, and pydefect 0.10.1 for the correction", "known_error": "This sort of defect wasn't checked systematically, but donors' levels deeper than 0.1 eV were 0.3 eV from measured ones on average, and anion vacancies' 0.5 eV."}, "notes": ["Charges from +4 to −2 were calculated, in a supercell of 48 atoms whose images lie 11.8 Å apart. There, at one mean-value k-point, away from Γ, VASP relaxed 23 defect structures with PBEsol, and then, with r²SCAN+rVV10, the best at each charge that the defect held. A relaxation stops, often at its first step in the second functional, once it is predicted to gain under 4 meV more in the first or 8 meV in the second, and that gain is counted. One that runs out of steps may have up to 50 meV left. The size correction (after Kumagai and Oba) uses a static permittivity of 10.5 to 10.7 by axis.", "At a charge of 0 or above, the vacancy's holes can bond the anions around it in many ways. So further starting structures brought those anions together, or moved one towards the empty site. The most promising new structures, if any, were also relaxed in r²SCAN+rVV10, and count where it finds them clearly lower. A still lower one isn't ruled out.", "Only the nearest neighbours are listed, so longer bonds may be left out.", "The remaining notes are on the crystal's structure and ground state.", "The gap in r²SCAN+rVV10 is typically 20 to 30% too narrow, by our tests.", "With spin–orbit coupling a gap in r²SCAN+rVV10 is usually too narrow, so it needn't be nearer the real one than the gap without."], "caution": "Some of these results are doubtful; see the notes after them.", "values": {"host_band_gap_eV": 1.69, "stable_charges": null, "transition_levels": [{"charges": "0/-2", "above_valence_band_eV": null, "below_conduction_band_eV": null}]}, "structure": {"cell": {"a": 4.446, "c": 21.933}, "sites": [["Cd", "3a", 0, 0, 0], ["Zn", "3a", 0, 0, 0.4977], ["Te", "3a", 0, 0, 0.128], ["Te", "3a", 0, 0, 0.6176]], "relaxed_in": "r²SCAN+rVV10", "starting_structure": "a calculated one from the Alexandria database"}, "ground_state": {"method": "r²SCAN+rVV10", "program": "our DFT code", "energy_above_hull_meV_per_atom": 21, "magnetic_order": "none"}, "notes_on_the_results": {"notes": ["VASP then ran HSE06 on four of the defect's structures and on the perfect cell, with the atoms held. Those are the states that were stable in r²SCAN or might become so, and the hybrid hasn't tested any other charge. The valence-band top is the perfect cell's highest level, moved by r²SCAN's step from its k-point to the true top, and the gap of 1.7 eV is HSE06's by our DFT code. These values leave out spin–orbit coupling, which narrows the ground state's gap by 0.27 eV.", "A carrier is widely spread in the hybrid. In so small a cell its exchange with itself and the size correction then make its level too deep, so that isn't settled.", "A charge of +1 isn't counted, since its last carriers are probably the band's own, which only so small a cell holds near the defect.", "As the Fermi level rises through the gap, the defect's charge seems to go from +1 to 0, then −2. (+1/0) isn't settled, and came out 0.05 eV above the valence-band top and 1.64 eV below the conduction-band bottom. (0/−2) isn't settled: at a charge of −1, no state was found that holds its hole, but with a calculated band mass of 0.53 free-electron masses that would be bound too tightly for a hydrogen-like model. Whatever that state's energy, the charges 0 and −2 cross 0.40 eV above the valence-band top and 1.29 eV below the conduction-band bottom. The charge of 0 may not be stable at all, since the state at a charge of −1 may lie lower.", "Counting from the valence-band top, the study from r²SCAN+rVV10's energies, in the same gap, has (0/−2) unsettled at 0.28 eV.", "At a charge of −2, its 4 nearest Te (at first 2.79 Å away) move about 0.3 Å inwards. At a charge of 0, one Te atom nearby moves 1.2 Å towards the site, and then has 2 Cd at 2.82 Å and 1 Te at 2.85 Å, while one other Te atom moves 0.7 Å towards the site. At a charge of +1, with one unpaired electron and 36% of the atoms' spin on one Te, one Te atom nearby moves 1.2 Å towards the site, and then has 2 Cd at 2.85 Å and 1 Te at 2.85 Å, while one other Te atom moves 0.6 Å towards the site.", "At a charge of +1 a carrier has a wide orbital, which in so small a cell gains up to 0.09 eV too much by exchange with itself, so it may be bound that much less.", "The remaining notes are on the crystal's structure and ground state.", "Another structure of this formula, one from the Materials Project in space group I-42d, lies 18 meV per atom below the crystal."]}, "run_times": {"this_property": ["Our DFT code, r²SCAN single point, 2 runs (4 atoms): 6 s (108 k-points) and 7 s (338 k-points) on 4 vCPUs (AMD EPYC).", "Our DFT code, r²SCAN single point with band energies, 3 runs (4 atoms): from 4 s (108 k-points, bands at 3 k-points) to 15 s (196 k-points, bands at 4 k-points) on 4 vCPUs (AMD EPYC), summing to 27 s.", "Our DFT code, HSE06 single point (4 atoms, 108 k-points): 17 s on 16 vCPUs (AMD EPYC).", "Our DFT code, r²SCAN DFPT Γ-point phonons, permittivity and Born charges with their ground state (4 atoms, 196 k-points, 784-point k-mesh for the density and further k-points of its own for the field's response): 33 s on 16 vCPUs (AMD EPYC).", "pydefect, finite-size charge corrections, 25 runs: 2 to 3 s each on 4 vCPUs, summing to 53 s.", "Its runs, timed or not, include those on the perfect crystal, and the semilocal search for the defect's structures."]}}